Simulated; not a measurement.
{"formula": "RbPb2LaBr8", "space_group": "P2/m", "property": "effective masses", "method": {"name": "r²SCAN+rVV10 without spin–orbit coupling or phonons, as the bare bands' conductivity masses, averaged over each edge's carriers at 300 K", "program": "The DFT code and BoltzTraP2 26.3.1", "known_error": "Without spin–orbit coupling, masses in compounds of Tl, Pb, Bi, Po or At can be far off, and in our tests on two lead chalcogenides were about four times the measured ones or more."}, "notes": ["A carrier's mass is the harmonic mean over directions.", "The distance to the next band is the least at one k-point, among the states within 0.1 eV of the edge.", "Spin–orbit coupling on its heavy atoms can change the masses markedly.", "Coordinates of k are in the reciprocal axes of the conventional cell.", "The remaining notes are on the crystal's structure and ground state.", "Without spin–orbit coupling, the gap in r²SCAN+rVV10 of a halide of Tl or Pb is typically about 10% too narrow.", "With spin–orbit coupling a gap in r²SCAN+rVV10 is usually too narrow, so it needn't be nearer the real one than the gap without."], "values": {"electron_mass_mₑ": 0.78, "electron_masses_by_direction_mₑ": {"along b": 0.34, "at 11° from c": 1.4, "at 11° from the normal to the bc plane": 4.2}, "electron_density_of_states_mass_mₑ": 1.2, "effective_density_of_conduction_states_at_300_K_per_cm3": 3.1e+19, "conduction_bottom_at": "zone-boundary point k = (0.5, 0, 0)", "distance_to_the_next_conduction_band_eV": 0.35, "hole_mass_mₑ": 2.1, "hole_masses_by_direction_mₑ": {"at 3° from c": 1.2, "at 3° from the normal to the bc plane": 2.5, "along b": 6.5}, "hole_density_of_states_mass_mₑ": 3.1, "effective_density_of_valence_states_at_300_K_per_cm3": 1.4e+20, "valence_top_at": "zone-boundary point k = (0.5, 0, 0)", "distance_to_the_next_valence_band_eV": 0.04}, "structure": {"cell": {"a": 6.908, "b": 9.278, "c": 7.14, "beta": 90.64}, "sites": [["Rb", "1a", 0, 0, 0], ["Pb", "2l", 0.5, 0.2459, 0.5], ["La", "1b", 0, 0.5, 0], ["Br", "2m", 0.2571, 0, 0.6139], ["Br", "2n", 0.2387, 0.5, 0.6548], ["Br", "4o", 0.2619, 0.2773, 0.1456]], "relaxed_in": "r²SCAN+rVV10", "starting_structure": "a calculated one from the Alexandria database"}, "ground_state": {"method": "r²SCAN+rVV10", "program": "dft", "energy_above_hull_meV_per_atom": 95, "magnetic_order": "none"}, "run_times": {"this_property": ["r²SCAN+rVV10 single point with band energies, 6 runs (12 atoms, 24 k-points): from 10 s (bands at 40 k-points) to 25 s (bands at 320 k-points) on 16 vCPUs, summing to 1.7 min.", "r²SCAN+rVV10 single point with band energies (12 atoms, 24 k-points, bands at 1 k-point): 18 s on 4 vCPUs (Intel Xeon).", "BoltzTraP2, band interpolation and Boltzmann transport (12 atoms, 6 bands, 767 irreducible k-points): 15 s on 4 vCPUs (AMD EPYC).", "Together these used 30 vCPU-minutes."]}}